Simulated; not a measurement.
{"step": "CH3N* → CH3* + N*", "face": "Mo₅Si₃(110)", "about": "Part of a network of reactions for the thermal atomic layer deposition of Mo5Si3 on itself. The slab was cut from the crystal at rev-vdW-DF2's lattice (a = 9.661, c = 4.905 Å), and is 6.8 Å thick, with its lowest 39% of atoms held and Si outermost. In rev-vdW-DF2 it had the lowest surface energy of 18 endings of 3 low-index faces that aren't polar, each in its smallest cell, at chemical potentials midway between those of the film's equilibria with its two neighbouring solids. In rev-vdW-DF2's tests of this slab with Cl, CO and an adatom, a finer k-mesh than the energies' moved an energy of adsorption by up to 0.01 eV (0.7%), a wider cell (where the site was the same) by 0.010 eV (0.5%), and more held layers by 0.11 eV (5.8%), where the percentages are of those energies' mean size.", "method": "Plane-wave PAW DFT in our DFT code. rev-vdW-DF2 made the structures and vibrations, from starts that learned potentials proposed, and r²SCAN+rVV10, optB88-vdW and RPBE are single points on those structures. optB88-vdW is close kin to rev-vdW-DF2, so their agreement shows little, and RPBE has no dispersion, so it binds large fragments too weakly. A star marks what is adsorbed. Each fragment is alone in its cell on a clean face, where a film that grows is crowded and rough. Energies are electronic, with no zero-point energy unless they say so. The slab is Mo30Si24, with its lowest 21 atoms held, in a cell of 1.01 nm² by 22.5 Å, with a dipole correction. Its k-mesh is 2×2 shifted for structures and 3×3 for energies, which are extrapolated from a Gaussian smearing of 0.2 eV. Each energy had a search for lower electronic states. rev-vdW-DF2's also tested for a magnet, and the other methods have spin only where it found one. Wavenumbers are with the slab held still, so by the reduced mass the stretch of a bond to one of its atoms is too low, by up to about half where that atom is much the lighter. Reactants and products are each at their lowest found, and apart, from runs that aren't among those timed here. Atoms count as bonded within 1.22 times the sum of their covalent radii plus 0.1 Å, and hollows of different stacking aren't told apart.", "search": "The learned potential PET-MAD began 18 scans and 40 guesses with the bonds half made, and refined the lowest, which it also tried at 24 other places. Another learned potential climbed from 32 copies of the lowest tops. DFT tried 3 of the lowest paths, and a lower one may exist. Moves between sites and conformers are taken to be faster than the step. One calculator jumped between all these structures, which is the likely cause of any warning on its trajectory's energy.", "known_errors": ["Against 15 barriers of small molecules on Ru, Rh, Ir and NiAl, derived from measurements (three are those of functionals that match molecular beams, one of them RPBE), the mean absolute error was 0.41 eV (46% of the mean size) in rev-vdW-DF2, 0.50 (55%) in r²SCAN+rVV10, 0.35 (39%) in optB88-vdW and 0.16 (18%) in RPBE. On average rev-vdW-DF2 put the 7 from the gas 0.56 eV (77%) too low, the 5 splittings on the surface 0.29 eV (31%) too low and the 3 recombinations 0.28 eV (22%) too high. In rev-vdW-DF2, 29 differences between them of over 0.2 eV (0.87 on average) were 58% off, and 86% had the right sign. So rev-vdW-DF2 missed our pass mark (0.2 eV and 25%, with differences under 50% off and 85% right in sign). RPBE met it. Trends between faces are barely tested. No measured case had a halogen, a precursor or a large ligand, or was on Mo or a silicide.", "A random 162 steps were searched again on PET-MAD alone, about three times as hard and from another seed. In rev-vdW-DF2 its top was over 0.1 eV lower (about 14% of a typical barrier) in 24, and that much higher in 11. Only 10 of the lower ones were converged saddles that lead to the products, and those were at most 0.5 eV lower.", "As a test of the program alone, VASP made r²SCAN+rVV10 single points on the same structures for 1099 steps of smaller fragments without spin. Its barriers differed from our DFT code's by a mean 0.004 eV (0.6% of their mean size), and by at most 0.03."], "outcome": "The top is a saddle that was converged on DFT's forces, with a negative curvature along its mode. DFT relaxations from its two sides gave the structures before and after it. Those could stop at 0.05 eV/Å, so either may be a shelf and no true minimum.", "top_above_the_reactants_eV": {"rev-vdW-DF2": 2.26, "r²SCAN+rVV10": 2.4, "optB88-vdW": 2.24, "RPBE": 2.29, "range": "0.16 eV, 7% of their mean size (0.16 eV without RPBE)"}, "reaction_energy_eV": {"rev-vdW-DF2": 0.18, "r²SCAN+rVV10": 0.11, "optB88-vdW": 0.18, "RPBE": 0.19, "range": "0.08 eV, 48% of their mean size (0.07 eV without RPBE)", "signs": "agree"}, "rates": {"about": "By transition-state theory, at kT/h over the highest in free energy of the top and the two sides, with no tunnelling, diffusion or count of equivalent paths. Where two fragments meet, a constant is per site, and is to be multiplied by both coverages. The adsorbate's atoms vibrate harmonically on a rigid slab, with imaginary modes and those under 50 cm⁻¹ raised to that, which understates the entropy of what is loosely bound.", "°C": [200, 300, 400], "forward": {"rev-vdW-DF2_zero_point_change_to_the_top_eV": -0.12, "rev-vdW-DF2_prefactor_over_the_top_at_300_°C_per_s": "1.6e+13", "log10_rate_constant_per_s": {"rev-vdW-DF2": [-9.7, -5.6, -2.7], "r²SCAN+rVV10": [-11.2, -6.8, -3.8], "optB88-vdW": [-9.4, -5.4, -2.5], "RPBE": [-10.0, -5.9, -3.0], "range": [1.8, 1.4, 1.3], "range_without_RPBE": [1.8, 1.4, 1.3]}}, "backward": {"rev-vdW-DF2_zero_point_change_to_the_top_eV": -0.02, "rev-vdW-DF2_prefactor_over_the_top_at_300_°C_per_s": "2.5e+13", "log10_rate_constant_per_s": {"rev-vdW-DF2": [-8.6, -4.7, -1.9], "r²SCAN+rVV10": [-10.8, -6.5, -3.5], "optB88-vdW": [-8.4, -4.5, -1.8], "RPBE": [-8.9, -4.9, -2.1], "range": [2.4, 2.0, 1.7], "range_without_RPBE": [2.4, 2.0, 1.7]}}}, "in_rev-vdW-DF2": {"apart": {"CH3N*": "N to 2 Mo and 1 Si", "CH3*": "C to 2 Mo; H to 1 Mo", "N*": "N to 2 Mo and 1 Si"}, "along_the_path": {"before": {"eV_against_the_top_on_the_structures_mesh": -2.21, "parting_C1–N5_Å": 1.47, "bonded": "N to 2 Mo and 1 Si"}, "top": {"eV_against_the_top_on_the_structures_mesh": 0.0, "parting_C1–N5_Å": 2.07, "bonded": "C to 1 Mo; N to 2 Mo and 1 Si"}, "after": {"eV_against_the_top_on_the_structures_mesh": -0.87, "parting_C1–N5_Å": 2.72, "bonded": "C to 1 Mo; N to 2 Mo and 1 Si"}}, "at_the_top": {"bonds_to_the_slab_Å": {"C1–Mo(s)": [2.5], "N5–Si(s)": [1.79], "N5–Mo(s)": [1.99, 2.03]}, "own_bonds_Å": {"C1–H2": 1.09, "C1–H3": 1.09, "C1–H4": 1.1}, "bader_charge_e": -1.42, "bader_charges_e": {"C1": -0.13, "H2": 0.04, "H3": 0.04, "H4": 0.04, "N5": -1.42}, "work_function_eV": {"clean": 4.92, "with_it": 4.67}, "d_band_centre_of_the_bonded_atoms_when_clean_eV": -0.32, "largest_move_of_a_slab_atom_Å": 0.27, "wavenumbers_cm-1": "628i 117 162 249 298 431 572 616 778 1077 1349 1378 2910 3062 3130", "structure_Å": "C1 0.00 0.00 1.65; H2 -0.55 0.82 2.11; H3 -0.36 -0.99 1.93; H4 1.09 0.10 1.78; N5 -1.26 -0.08 0.01; Mo(s) 0.57 0.32 -0.76; Si(s) -2.34 1.07 -0.85; Mo(s) -1.44 -1.81 -0.96"}}, "run_times": ["a search for a fragment's poses with the learned potential PET-MAD (59 atoms): 140 s on 16 vCPUs (AMD EPYC).", "a search for a step's saddles with the learned potential PET-MAD (59 atoms): 701 s on 16 vCPUs (AMD EPYC).", "rev-vdW-DF2 search for a saddle and its ends in our DFT code, with the learned potential PET-MAD choosing the steps, 2 runs (59 atoms): 265 to 463 s each on 16 vCPUs (AMD EPYC, Intel Xeon).", "rev-vdW-DF2 relaxation of a slab in our DFT code (54 atoms): 20 s on 16 vCPUs (AMD EPYC).", "rev-vdW-DF2 single point on a slab in our DFT code, with a search for lower electronic states, 3 runs (54 to 59 atoms): 14 to 178 s each on 16 vCPUs (AMD EPYC, Intel Xeon).", "r²SCAN+rVV10 single point on a slab in our DFT code, with a search for lower electronic states, 2 runs (54 to 59 atoms): 105 to 225 s each on 16 vCPUs (AMD EPYC, Intel Xeon).", "optB88-vdW single point on a slab in our DFT code, with a search for lower electronic states, 2 runs (54 to 59 atoms): 19 to 29 s each on 16 vCPUs (AMD EPYC).", "RPBE single point on a slab in our DFT code, with a search for lower electronic states, 2 runs (54 to 59 atoms): 16 to 19 s each on 16 vCPUs (AMD EPYC).", "searches for saddles and their ends with a learned potential, and not DFT (59 atoms): 26 s on one shared H100.", "rev-vdW-DF2 force constants of an adsorbate by finite differences in our DFT code (59 atoms): 1,362 s on 16 vCPUs (Intel Xeon)."]}